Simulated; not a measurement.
{"formula": "Ba3Fe3TaSi2O14", "space_group": "P321", "property": "electric field gradients and quadrupole couplings", "method": {"name": "r²SCAN+U (U = 2.5 eV on Fe)", "program": "dft", "known_error": "In our tests on 74 crystals, none a known magnet or with a U, 83 quadrupole couplings lay typically 10% from the measured ones, but small ones can be far off, and in four salts with nearly degenerate d orbitals Fe's Mössbauer splittings were mostly 1.6 to 3 times too large."}, "notes": ["The gradients are for atoms at rest. Vzz is the tensor's principal value of largest size. A coupling is the size of eQVzz/h, for the isotope's tabulated quadrupole moment Q (Stone, IAEA, INDC(NDS)-0833, 2021). A site's number counts its element's sites in the structure's order.", "Spin–orbit coupling is left out, which can move the gradients at and beside Ta. In our tests it moved some heavy elements' by next to nothing, and Bi's in Bi₂Se₃ by over half.", "The gradients are those of the magnetic state, whose order, uneven filling of the orbitals or slight distortion can give a site a gradient or an asymmetry that the structure's symmetry forbids. Where it makes a site's atoms differ, the largest is given. An NQR line leaves out the hyperfine field of that order, which would split it.", "The remaining notes are on the crystal's structure and ground state.", "In our tests on oxides, the gap in r²SCAN with a U missed measured ones by 0.5 eV on average, and was about as often too wide as too narrow.", "r²SCAN+U can choose the wrong magnetic order, or give one to a crystal that really has none."], "caution": "Some of these results are doubtful; see the notes after them.", "values": {"sites": {"Ba": {"Vzz_1e21_V_per_m2": 6.4, "asymmetry": 0.91, "isotope": "137Ba", "quadrupole_coupling_size_MHz": 36.5, "highest_NQR_line_MHz": 20.6}, "Fe": {"Vzz_1e21_V_per_m2": -6.81, "asymmetry": 0.06}, "Ta": {"Vzz_1e21_V_per_m2": -8.07, "asymmetry": 0.04, "isotope": "181Ta", "quadrupole_coupling_size_MHz": 619, "highest_NQR_line_MHz": 133}, "Si": {"Vzz_1e21_V_per_m2": -2.5, "asymmetry": 0.01}, "O1": {"Vzz_1e21_V_per_m2": 3.88, "asymmetry": 0.0, "Vzz_axis": "along c (towards a neighbouring Si)", "isotope": "17O", "quadrupole_coupling_size_MHz": 2.4, "highest_NQR_line_MHz": 0.721}, "O2": {"Vzz_1e21_V_per_m2": 3.04, "asymmetry": 0.23, "Vzz_axis": "towards a neighbouring Fe", "isotope": "17O", "quadrupole_coupling_size_MHz": 1.88, "highest_NQR_line_MHz": 0.558}, "O3": {"Vzz_1e21_V_per_m2": 5.37, "asymmetry": 0.27, "Vzz_axis": "at 19° to its shortest bond (to Si)", "isotope": "17O", "quadrupole_coupling_size_MHz": 3.33, "highest_NQR_line_MHz": 0.984}}}, "structure": {"cell": {"a": 8.58, "c": 5.248}, "sites": [["Ba", "3e", 0.4321, 0, 0], ["Fe", "3f", 0.7477, 0, 0.5], ["Ta", "1a", 0, 0, 0], ["Si", "2d", "1/3", "2/3", 0.5232], ["O", "2d", "1/3", "2/3", 0.2188], ["O", "6g", 0.101, 0.2158, 0.2233], ["O", "6g", 0.177, 0.7017, 0.6474]], "relaxed_in": "r²SCAN+U (U = 2.5 eV on Fe)", "starting_structure": "a calculated one from the Materials Project"}, "ground_state": {"method": "r²SCAN+U", "program": "dft", "energy_above_hull_meV_per_atom": 0, "magnetic_order": "ferrimagnetic", "kind_of_order_is_decided_in_this_method": false}, "notes_on_the_results": {"notes": ["By Löwdin's projections, O1's p orbital along the axis of Vzz holds 1.64 electrons, and the two across it 1.74 each on average; O2's p orbital along the axis of Vzz holds 1.65 electrons, and the two across it 1.71 each on average; O3's p orbital along the axis of Vzz holds 1.65 electrons, and the two across it 1.76 each on average. These counts move charge from anions to cations, so they compare only between sites with like neighbours, and to about 0.03 electron. So small an imbalance says little about the gradient.", "Where the asymmetry is near 1, Vzz's sign and axis say little.", "The remaining notes are on the crystal's structure and ground state.", "The magnetic order is undecided, since most of the net moment is that of Fe spins, alone or in chains or layers, on which the other spins' couplings largely cancel, and no order was obtained that differs only in that these alternate.", "A non-collinear magnetic order, of which none was calculated, is likely to be lower."]}, "run_times": {"this_property": ["r²SCAN+U single point with electric field gradients (23 atoms, 144 k-points, spin-polarised): 56 s on 16 vCPUs (AMD EPYC).", "r²SCAN+U single point (23 atoms, 144 k-points, spin-polarised): 2.0 min on 16 vCPUs (AMD EPYC).", "Together these used 47 vCPU-minutes."]}}